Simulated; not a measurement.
{"material": "amorphous SiO₂/largely crystalline HfO₂ with an oxide layer of 50% Ta and 50% Y, at 3.6×10¹⁴ cations/cm²", "family": "thinner and thicker dipole layers between amorphous silica and largely crystalline hafnia", "design": {"dopant": "Y", "codopant": "Ta", "share": 50, "cations": 4}, "added_cations_1e14_per_cm2": {"Ta": 1.81, "Y": 1.81}, "method": "Learned potentials made this structure. NEP89 quenched the two films, and PET-MAD relaxed them, and then, with every mass set to 25 u, melted the middle of the stack at 5000 K, held it at 3200 K for 4.5 ps, cooled it to 1400 K in 9 ps and then to 100 K, and relaxed it. r²SCAN at 500 eV (PAW, Γ point, dipole correction) then relaxed it for up to 12 steps, towards 0.12 eV/Å. Atoms tagged 0 stayed where the potentials put them, and those tagged 2 moved as one body. The undoped stacks' and crystalline oxides' values were calculated beforehand in the DFT code, with the same PAW files. A threshold shift is the vacuum step of a blank, which is the same stack with a layer of HfO₂, less this stack's. The blank's layer has as many cations as this one. What HSE06 adds to the blank is taken from a blank with eight. No cell was tested for whether bonds still join the silica to the hafnia.", "check_against_measurements": "At this dose the method failed its check. With La, Al and Y, mean shifts from the blank were 0.165 V off, where predicting no shift gives 0.166, though the three came out in the measured order. From the stack with no layer, which wasn't the check's zero, they were 0.05 V off. The measured values were interpolated or scaled from other doses, and the other elements and quantities are unchecked at this one. Measured with Ta alone, in other stacks: about +0.1 V from a cap of unknown dose (Sato et al., VLSI Symposium 2008). Measured with Y alone, in other stacks: −0.14 V for 0.1 nm of its oxide, and −0.22 V for 0.7 nm (Zheng et al., IEEE Transactions on Electron Devices, 2022).", "limits": "There is no silicon channel, gate metal or fixed charge, and the layer was put at the interface by hand. The potentials have no explicit long-range electrostatics. PET-MAD's energies favour large dipoles more than r²SCAN's do, so it probably exaggerates differences between layers. The slab's free faces can set its gap. The melt's height is fixed by an assumed volume for each oxide, which the added thickness mostly repeats.", "note": "This is one small glass. Its step scatters from glass to glass by 0.6 to 1.2 V, depending on the layer, so only the mean of many is a prediction. A state's shares are as the DFT code divides it among the atoms, and another division would give other shares.", "zero_of_the_shifts": "The blank only adds HfO₂ to HfO₂, which should shift nothing, yet its vacuum step lies 0.21 ± 0.05 V from that of the stack with no layer, for an unknown cause. So the zero of these shifts is unsure by about that much, and those from the blank were mostly more negative than the measured ones. This layer's mean shift is negative from the blank and positive from the stack with no layer, so the calculation doesn't show which way it moves a threshold.", "threshold_shift_of_all_cells_V": {"mean": -0.13, "standard_error": 0.082, "cells": 127, "mean_from_the_stack_with_no_layer": 0.084}, "r2SCAN": {"vacuum_step_hafnia_less_silica_eV": -1.839, "slab_gap_eV": 3.922, "highest_filled_state_shares": {"O": 0.96, "Si": 0.02, "Hf": 0.02, "Ta": 0.0, "Y": 0.0}, "lowest_empty_state_shares": {"O": 0.4, "Si": 0.0, "Hf": 0.6, "Ta": 0.0, "Y": 0.0}, "threshold_shift_V": 1.078, "largest_force_left_eV_per_angstrom": 0.269, "dopants": {"Ta": {"effective_coordination_number": 4.61, "oxygen_bond_angstrom": 1.917, "share_of_its_oxygens_on_Si": 0.3, "share_of_its_oxygens_on_Hf": 0.5}, "Y": {"effective_coordination_number": 5.3, "oxygen_bond_angstrom": 2.297, "share_of_its_oxygens_on_Si": 0.0, "share_of_its_oxygens_on_Hf": 0.8}}, "Si_O_Si_bridges": 44, "oxygens_on_one_Si": 8, "O_O_bonds": 0}, "structure_from_the_learned_potentials": {"cell_angstrom": [10.5, 10.5, 28.0], "elements": "O Si O O O Si Si Si Si O O Si O O Si O O Si O O O Si O O O O O Si Si Si O O O O O Si O Si O Si O O O Si Si O O O Si Si O O Si O Si O O O O O O Si O O Si O O O O O O Si Hf O O Hf O Hf O Hf O O Hf O Hf O O O O O Hf Hf Hf O O Hf O O O Hf O Hf O Hf O O O O Hf Hf Hf Hf O Hf O O O Hf O O O O O Hf O Hf O O O O Hf O O O O Hf O O O O O Hf O O O O Ta O O O Y O O Ta O Y", "tags": "000101101000011110101101111000110100010111000001100111101000011001010111222211211122221111112221221122221111221112222112212122111112211121222211111111111111", "positions_angstrom": [[9.705, 2.914, 5.403], [5.353, 4.503, 6.814], [2.316, 9.972, 5.928], [6.247, 3.729, 10.733], [0.91, 6.389, 7.743], [8.597, 5.923, 12.435], [6.492, 1.187, 13.43], [0.956, 6.766, 6.144], [2.023, 7.368, 11.515], [6.154, 0.969, 8.009], [7.594, 1.298, 5.841], [10.492, 2.656, 8.553], [0.578, 3.699, 7.458], [7.482, 8.779, 10.279], [5.01, 2.8, 11.246], [1.392, 7.283, 10.029], [2.512, 10.206, 10.26], [9.18, 1.547, 6.18], [5.063, 9.856, 10.101], [6.654, 5.392, 6.434], [1.234, 3.446, 11.705], [3.784, 9.55, 11.054], [1.204, 1.643, 8.931], [1.039, 8.354, 12.304], [6.744, 8.293, 12.847], [5.418, 2.2, 12.702], [9.454, 4.586, 12.244], [7.882, 5.614, 7.44], [3.874, 9.891, 6.464], [2.011, 6.292, 8.929], [9.219, 6.97, 13.538], [6.227, 6.334, 9.932], [5.508, 2.968, 6.297], [2.181, 5.872, 12.11], [10.183, 0.298, 5.83], [0.75, 9.684, 6.393], [4.953, 0.424, 5.762], [7.585, 7.239, 9.773], [9.308, 1.839, 7.778], [2.367, 4.488, 11.26], [0.046, 10.172, 10.479], [3.769, 3.782, 11.567], [0.666, 5.363, 5.321], [6.073, 1.426, 6.444], [3.725, 6.947, 6.627], [9.153, 5.271, 6.595], [5.13, 4.514, 8.435], [2.258, 4.87, 9.669], [10.126, 3.357, 11.45], [10.303, 4.247, 6.136], [4.221, 5.457, 6.169], [9.92, 3.414, 9.844], [1.177, 0.045, 9.381], [9.033, 9.414, 12.373], [6.307, 4.763, 9.516], [3.804, 10.355, 8.028], [9.541, 2.011, 12.045], [2.442, 7.147, 5.691], [4.506, 8.368, 6.389], [0.769, 9.697, 8.026], [0.193, 8.203, 5.927], [7.501, 9.295, 11.849], [6.869, 0.257, 12.132], [7.91, 7.113, 8.09], [4.909, 0.551, 8.978], [3.519, 7.963, 11.3], [7.689, 4.542, 8.661], [4.605, 1.826, 9.983], [3.37, 6.848, 8.223], [3.969, 10.071, 12.577], [8.559, 6.544, 10.903], [0.09, 9.647, 12.022], [0.93, 6.556, 22.24], [0.922, 2.554, 20.672], [0.93, 5.08, 20.856], [4.428, 1.302, 22.253], [9.671, 3.888, 19.016], [4.254, 9.425, 14.403], [2.68, 5.406, 22.673], [0.928, 2.821, 18.574], [4.718, 0.68, 17.878], [4.297, 8.878, 17.028], [6.177, 3.966, 21.146], [6.18, 0.154, 22.679], [0.926, 1.299, 22.252], [7.926, 10.333, 20.858], [9.596, 8.988, 19.016], [2.714, 3.691, 19.099], [4.446, 3.365, 16.681], [0.783, 3.887, 16.915], [6.167, 9.917, 16.883], [2.82, 10.238, 17.325], [7.928, 6.555, 22.243], [4.424, 7.803, 20.665], [0.928, 10.334, 20.851], [9.697, 5.182, 17.088], [2.677, 2.596, 22.627], [7.923, 2.556, 20.667], [9.938, 1.402, 18.359], [7.463, 7.262, 14.444], [6.18, 7.846, 22.62], [7.927, 1.304, 22.251], [4.429, 10.331, 20.864], [2.678, 3.964, 21.151], [0.415, 2.602, 14.599], [7.55, 0.822, 17.556], [0.914, 9.396, 17.192], [8.167, 3.728, 16.959], [6.178, 9.217, 21.148], [9.677, 9.22, 21.137], [9.475, 10.259, 17.263], [4.31, 2.54, 18.437], [0.58, 0.216, 13.124], [4.428, 6.55, 22.248], [2.672, 7.848, 22.618], [9.67, 2.6, 22.629], [7.924, 7.805, 20.658], [0.882, 7.774, 18.458], [2.663, 9.054, 19.064], [9.679, 5.411, 22.67], [4.427, 5.079, 20.857], [7.835, 1.846, 14.04], [9.678, 7.851, 22.608], [4.496, 7.476, 18.479], [4.424, 2.552, 20.667], [2.676, 9.217, 21.143], [2.626, 4.891, 15.038], [2.299, 1.675, 17.585], [9.647, 6.488, 18.599], [6.251, 6.341, 18.596], [7.878, 7.57, 18.518], [9.679, 0.156, 22.668], [6.178, 5.404, 22.671], [7.177, 5.662, 13.286], [2.606, 6.693, 18.167], [8.092, 2.498, 18.499], [2.673, 0.154, 22.671], [7.993, 6.245, 16.354], [7.927, 5.083, 20.855], [0.93, 7.805, 20.654], [6.175, 2.597, 22.622], [9.676, 3.968, 21.152], [6.177, 3.414, 18.853], [9.538, 0.198, 15.396], [5.989, 8.496, 15.326], [7.989, 8.854, 16.952], [2.665, 6.409, 16.01], [4.491, 6.242, 16.703], [5.764, 0.425, 14.723], [0.719, 6.617, 16.569], [2.387, 2.807, 15.508], [6.19, 8.924, 18.857], [3.082, 0.229, 15.383], [9.762, 1.398, 13.894], [3.031, 7.796, 14.83], [6.169, 4.819, 16.931]]}, "structure_after_r2SCAN": {"cell_angstrom": [10.5, 10.5, 28.0], "elements": "O Si O O O Si Si Si Si O O Si O O Si O O Si O O O Si O O O O O Si Si Si O O O O O Si O Si O Si O O O Si Si O O O Si Si O O Si O Si O O O O O O Si O O Si O O O O O O Si Hf O O Hf O Hf O Hf O O Hf O Hf O O O O O Hf Hf Hf O O Hf O O O Hf O Hf O Hf O O O O Hf Hf Hf Hf O Hf O O O Hf O O O O O Hf O Hf O O O O Hf O O O O Hf O O O O O Hf O O O O Ta O O O Y O O Ta O Y", "tags": "000101101000011110101101111000110100010111000001100111101000011001010111222211211122221111112221221122221111221112222112212122111112211121222211111111111111", "positions_angstrom": [[9.705, 2.914, 5.403], [5.353, 4.503, 6.814], [2.316, 9.972, 5.928], [6.201, 3.737, 10.731], [0.91, 6.389, 7.743], [8.598, 6.002, 12.359], [6.238, 1.092, 13.301], [0.956, 6.766, 6.144], [1.946, 7.411, 11.564], [6.154, 0.969, 8.009], [7.594, 1.298, 5.841], [10.492, 2.656, 8.553], [0.578, 3.699, 7.458], [7.519, 8.847, 10.127], [4.939, 2.832, 11.208], [1.54, 7.381, 10.007], [2.456, 10.163, 10.223], [9.18, 1.547, 6.18], [5.017, 9.801, 10.06], [6.654, 5.392, 6.434], [1.193, 3.398, 11.748], [3.74, 9.64, 11.049], [1.204, 1.643, 8.931], [0.852, 8.374, 12.23], [6.781, 8.334, 12.609], [5.236, 2.242, 12.697], [9.497, 4.676, 12.21], [7.882, 5.614, 7.44], [3.874, 9.891, 6.464], [2.011, 6.292, 8.929], [9.194, 7.085, 13.424], [6.237, 6.35, 9.938], [5.508, 2.968, 6.297], [2.067, 5.886, 12.066], [10.183, 0.298, 5.83], [0.75, 9.684, 6.393], [4.953, 0.424, 5.762], [7.585, 7.274, 9.728], [9.308, 1.839, 7.778], [2.277, 4.492, 11.251], [-0.03, 10.195, 10.367], [3.707, 3.832, 11.504], [0.666, 5.363, 5.321], [6.073, 1.426, 6.444], [3.725, 6.947, 6.627], [9.153, 5.271, 6.595], [5.13, 4.514, 8.435], [2.144, 4.86, 9.665], [10.076, 3.398, 11.43], [10.303, 4.247, 6.136], [4.221, 5.457, 6.169], [9.948, 3.47, 9.821], [1.154, 0.054, 9.339], [8.948, 9.727, 12.263], [6.306, 4.777, 9.514], [3.804, 10.355, 8.028], [9.345, 2.09, 11.945], [2.442, 7.147, 5.691], [4.506, 8.368, 6.389], [0.769, 9.697, 8.026], [0.193, 8.203, 5.927], [7.452, 9.413, 11.664], [6.683, 0.312, 11.929], [7.91, 7.113, 8.09], [4.909, 0.551, 8.978], [3.45, 8.104, 11.669], [7.689, 4.542, 8.661], [4.566, 1.811, 9.978], [3.37, 6.848, 8.223], [3.925, 10.349, 12.466], [8.602, 6.601, 10.819], [0.037, 9.734, 11.909], [0.578, 6.309, 21.642], [0.57, 2.307, 20.073], [0.578, 4.832, 20.258], [4.076, 1.055, 21.654], [9.305, 3.673, 18.439], [3.888, 9.032, 14.018], [2.328, 5.158, 22.074], [0.618, 2.668, 17.938], [4.342, 0.45, 17.429], [3.902, 8.681, 16.439], [5.826, 3.718, 20.548], [5.828, -0.093, 22.08], [0.575, 1.052, 21.653], [7.574, 10.085, 20.259], [9.192, 8.768, 18.423], [2.409, 3.475, 18.514], [4.178, 3.059, 16.021], [0.571, 3.987, 16.526], [5.784, 9.756, 16.396], [2.45, 10.052, 16.829], [7.577, 6.308, 21.644], [4.073, 7.556, 20.066], [0.576, 10.087, 20.252], [9.352, 4.982, 16.624], [2.325, 2.349, 22.028], [7.572, 2.308, 20.068], [9.611, 1.266, 17.687], [7.398, 7.401, 14.288], [5.829, 7.598, 22.021], [7.576, 1.056, 21.652], [4.077, 10.083, 20.265], [2.326, 3.716, 20.552], [0.08, 2.298, 14.656], [7.21, 0.579, 17.086], [0.561, 9.249, 16.708], [7.823, 3.549, 16.371], [5.826, 8.97, 20.549], [9.325, 8.973, 20.538], [9.124, 10.05, 16.77], [3.977, 2.35, 17.829], [0.593, 0.356, 12.917], [4.077, 6.303, 21.649], [2.32, 7.601, 22.019], [9.319, 2.352, 22.03], [7.572, 7.558, 20.059], [0.509, 7.555, 17.875], [2.345, 8.774, 18.482], [9.327, 5.163, 22.072], [4.076, 4.832, 20.258], [7.588, 1.717, 13.934], [9.327, 7.603, 22.009], [4.08, 7.237, 17.885], [4.073, 2.304, 20.069], [2.325, 8.969, 20.544], [2.264, 4.524, 14.494], [1.984, 1.518, 16.939], [9.3, 6.278, 18.128], [5.829, 6.113, 18.018], [7.481, 7.311, 17.923], [9.328, -0.092, 22.07], [5.827, 5.156, 22.072], [7.178, 5.72, 13.165], [2.187, 6.413, 17.628], [7.744, 2.316, 17.9], [2.322, -0.094, 22.073], [7.632, 6.113, 16.04], [7.576, 4.835, 20.256], [0.579, 7.557, 20.055], [5.823, 2.349, 22.023], [9.324, 3.72, 20.553], [5.828, 3.221, 18.247], [9.189, -0.25, 14.861], [5.573, 8.214, 14.846], [7.619, 8.626, 16.312], [2.196, 6.027, 15.504], [4.039, 5.963, 16.172], [5.533, 0.232, 14.528], [0.283, 6.509, 16.024], [2.293, 2.347, 14.735], [5.835, 8.674, 18.294], [2.768, -0.035, 14.898], [9.484, 1.233, 13.688], [2.583, 7.47, 14.38], [5.804, 4.636, 16.286]]}, "run_times": ["melt and quench of 2 cells with the learned potential PET-MAD, 64 runs (156 atoms): 2,221 to 5,518 s each on 4 vCPUs (AMD EPYC, Intel Xeon).", "r²SCAN relaxation, 127 runs (156 atoms): 96 to 543 s each on 16 vCPUs (AMD EPYC, Intel Xeon).", "HSE06 single point, 4 runs (156 atoms): 345 to 803 s each on 16 vCPUs (AMD EPYC, Intel Xeon)."]}